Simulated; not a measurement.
{"material": "amorphous SiO₂/largely crystalline HfO₂ with an oxide layer of 50% Pm and 50% Zr, at 3.6×10¹⁴ cations/cm²", "family": "thinner and thicker dipole layers between amorphous silica and largely crystalline hafnia", "design": {"dopant": "Pm", "codopant": "Zr", "share": 50, "cations": 4}, "added_cations_1e14_per_cm2": {"Pm": 1.81, "Zr": 1.81}, "method": "Learned potentials made this structure. NEP89 quenched the two films, and PET-MAD relaxed them, and then, with every mass set to 25 u, melted the middle of the stack at 5000 K, held it at 3200 K for 4.5 ps, cooled it to 1400 K in 9 ps and then to 100 K, and relaxed it. r²SCAN in our DFT code at 500 eV (PAW, Γ point, dipole correction) then relaxed it for up to 12 steps, towards 0.12 eV/Å. Atoms tagged 0 stayed where the potentials put them, and those tagged 2 moved as one body. The undoped stacks' and crystalline oxides' values were calculated beforehand in our DFT code, with the same PAW files. A threshold shift is the vacuum step of a blank, which is the same stack with a layer of HfO₂, less this stack's. The learned potential is poor for open 4f shells, so it melted La in place of Pm, and only the DFT relaxation tells the two apart. There Pm is trivalent, with its 4f electrons held in the core, so their levels are left out of the gap. The blank's layer has as many cations as this one. What HSE06 adds to the blank is taken from a blank with eight. No cell was tested for whether bonds still join the silica to the hafnia.", "check_against_measurements": "At this dose the method failed its check. With La, Al and Y, mean shifts from the blank were 0.165 V off, where predicting no shift gives 0.166, though the three came out in the measured order. From the stack with no layer, which wasn't the check's zero, they were 0.05 V off. The measured values were interpolated or scaled from other doses, and the other elements and quantities are unchecked at this one. No measured shift was compared for Pm. No measured shift was compared for Zr.", "limits": "There is no silicon channel, gate metal or fixed charge, and the layer was put at the interface by hand. The potentials have no explicit long-range electrostatics. PET-MAD's energies favour large dipoles more than r²SCAN's do, so it probably exaggerates differences between layers. The slab's free faces can set its gap. The melt's height is fixed by an assumed volume for each oxide, which the added thickness mostly repeats.", "note": "This is one small glass. Its step scatters from glass to glass by 0.6 to 1.2 V, depending on the layer, so only the mean of many is a prediction. A state's shares are as our DFT code divides it among the atoms, and another division would give other shares.", "caution": "Some of these results are doubtful; see the notes after them.", "zero_of_the_shifts": "The blank only adds HfO₂ to HfO₂, which should shift nothing, yet its vacuum step lies 0.21 ± 0.05 V from that of the stack with no layer, for an unknown cause. So the zero of these shifts is unsure by about that much, and those from the blank were mostly more negative than the measured ones.", "threshold_shift_of_all_cells_V": {"mean": -0.258, "standard_error": 0.069, "cells": 127, "mean_from_the_stack_with_no_layer": -0.045}, "r2SCAN": {"vacuum_step_hafnia_less_silica_eV": -0.702, "slab_gap_eV": 4.231, "highest_filled_state_shares": {"Si": 0.0, "O": 0.95, "Hf": 0.05, "Pm": 0.0, "Zr": 0.0}, "lowest_empty_state_shares": {"Si": 0.02, "O": 0.38, "Hf": 0.46, "Pm": 0.06, "Zr": 0.09}, "threshold_shift_V": -0.857, "largest_force_left_eV_per_angstrom": 0.911, "dopants": {"Pm": {"effective_coordination_number": 4.57, "oxygen_bond_angstrom": 2.348, "share_of_its_oxygens_on_Si": 0.5, "share_of_its_oxygens_on_Hf": 0.6}, "Zr": {"effective_coordination_number": 3.96, "oxygen_bond_angstrom": 2.004, "share_of_its_oxygens_on_Si": 0.67, "share_of_its_oxygens_on_Hf": 0.33}}, "Si_O_Si_bridges": 42, "oxygens_on_one_Si": 12, "O_O_bonds": 0}, "structure_from_the_learned_potentials": {"cell_angstrom": [10.5, 10.5, 28.0], "elements": "Si O Si O Si O Si Si O O O Si O Si O O O Si O O O O Si O Si O O O O Si O O O O O O Si Si Si Si Si O O O O O Si O O O O O O O O O Si O O O Si Si O O O Si O Si O O Si Si O O Hf Hf O O Hf O Hf O O O O Hf Hf O Hf O Hf O O Hf O O O O O Hf O Hf O O O O Hf O O O O Hf O O Hf O O Hf Hf O O Hf O Hf Hf O Hf O O O Hf O O O Hf O O O O O O Hf Hf O O Pm O O Zr Zr Pm O O O O", "tags": "01010000111111011111110110011001001011101000011110000010000101001101001012122112212112211222111221112121111122121111221112221212122122122212122211111111111", "positions_angstrom": [[3.743, 9.258, 7.356], [5.2, 3.98, 10.882], [0.996, 9.025, 6.515], [3.54, 1.982, 11.106], [5.669, 6.847, 7.522], [3.729, 0.395, 7.57], [1.188, 6.043, 6.195], [9.689, 3.949, 5.964], [7.017, 8.932, 12.29], [1.045, 9.013, 13.402], [9.258, 2.056, 12.808], [8.698, 1.391, 9.41], [1.954, 6.813, 9.896], [1.839, 5.32, 10.501], [6.398, 7.084, 8.948], [8.367, 6.128, 13.808], [1.04, 1.409, 11.701], [9.011, 5.982, 12.322], [0.416, 4.732, 9.97], [8.315, 0.428, 10.657], [7.469, 3.82, 11.936], [2.261, 3.189, 13.182], [3.985, 4.706, 6.317], [1.94, 3.289, 16.664], [2.473, 1.806, 12.337], [5.349, 4.508, 5.391], [6.988, 3.467, 7.225], [9.049, 2.77, 10.181], [2.518, 0.71, 13.557], [10.188, 5.199, 8.63], [9.614, 4.097, 7.591], [9.535, 9.54, 12.233], [8.946, 6.193, 8.914], [3.477, 3.138, 6.555], [1.925, 5.465, 12.132], [4.702, 2.614, 8.637], [5.939, 3.989, 12.307], [6.476, 2.178, 14.496], [4.076, 3.155, 10.078], [4.295, 1.884, 7.252], [8.925, 3.196, 11.744], [2.595, 9.152, 6.207], [4.532, 5.652, 7.567], [8.241, 4.316, 5.259], [0.747, 9.041, 8.126], [2.897, 4.257, 9.88], [1.791, 4.676, 13.558], [5.663, 2.615, 13.136], [8.348, 8.498, 10.013], [8.18, 1.117, 6.22], [0.695, 7.567, 5.848], [9.844, 1.242, 8.23], [0.072, 10.287, 6.027], [0.232, 5.026, 5.378], [1.119, 8.976, 10.71], [2.716, 5.594, 5.792], [6.854, 4.629, 6.073], [5.634, 1.477, 6.44], [7.288, 1.22, 8.631], [5.606, 5.334, 13.188], [9.772, 1.103, 6.578], [8.146, 9.473, 11.298], [5.046, 8.304, 7.02], [3.22, 8.6, 8.749], [7.76, 6.35, 11.27], [7.821, 6.994, 9.744], [6.85, 6.189, 6.583], [1.718, 8.33, 9.331], [0.929, 5.877, 7.806], [10.278, 2.436, 5.78], [0.341, 8.516, 12.056], [7.044, 1.832, 7.135], [9.605, 1.416, 18.067], [3.162, 3.068, 20.729], [2.878, 10.11, 18.599], [1.913, 6.56, 22.315], [6.016, 4.815, 22.739], [0.36, 4.808, 14.448], [3.191, 6.698, 18.676], [0.766, 4.811, 22.741], [1.914, 3.063, 22.315], [4.107, 9.973, 16.932], [8.411, 3.062, 20.729], [7.671, 4.88, 17.274], [9.791, 3.511, 16.595], [9.825, 8.31, 21.211], [7.163, 3.063, 22.316], [6.89, 7.376, 18.343], [8.584, 3.239, 18.268], [0.769, 8.311, 22.735], [4.576, 8.315, 21.211], [5.69, 10.064, 20.925], [4.236, 4.935, 19.179], [8.724, 4.875, 15.495], [9.286, 9.236, 16.366], [0.768, 1.313, 22.738], [8.41, 6.566, 20.728], [1.875, 8.316, 18.718], [2.766, 5.214, 14.775], [1.234, 5.316, 16.29], [3.209, 4.816, 22.687], [8.581, 6.489, 18.56], [0.439, 6.559, 20.925], [9.824, 6.304, 16.726], [4.424, 8.419, 19.032], [1.871, 5.196, 18.235], [8.385, 0.443, 16.428], [4.259, 6.722, 16.966], [0.441, 3.063, 20.925], [3.16, 10.062, 20.727], [1.423, 10.161, 16.958], [9.826, 4.811, 21.212], [1.926, 1.523, 18.626], [4.394, 1.165, 19.067], [0.338, 8.389, 17.254], [10.333, 1.028, 15.254], [8.46, 1.316, 22.687], [1.912, 10.061, 22.312], [3.024, 3.358, 18.558], [9.748, 8.048, 18.948], [7.184, 2.009, 17.535], [9.826, 1.313, 21.211], [6.018, 1.313, 22.74], [7.162, 6.564, 22.314], [0.771, 1.696, 16.923], [3.21, 8.313, 22.686], [5.657, 8.271, 17.211], [3.21, 1.315, 22.68], [4.54, 3.169, 17.333], [8.457, 4.814, 22.684], [4.576, 4.814, 21.212], [9.544, 4.776, 19.155], [8.461, 8.314, 22.687], [8.41, 10.064, 20.73], [5.35, 1.228, 17.288], [5.69, 3.063, 20.926], [3.161, 6.563, 20.728], [6.019, 8.316, 22.738], [7.181, 3.63, 14.967], [0.437, 10.062, 20.925], [7.579, 1.012, 14.686], [4.578, 1.313, 21.209], [7.164, 10.063, 22.316], [5.689, 6.565, 20.924], [10.195, 7.053, 12.0], [4.996, 4.866, 15.753], [1.651, 7.308, 16.154], [4.435, 8.145, 13.516], [6.169, 7.386, 13.427], [0.096, 0.653, 13.283], [2.943, 9.202, 14.774], [6.671, 10.057, 17.022], [6.281, 7.329, 15.416], [9.74, 4.558, 12.112], [5.195, 1.747, 15.369]]}, "structure_after_r2SCAN": {"cell_angstrom": [10.5, 10.5, 28.0], "elements": "Si O Si O Si O Si Si O O O Si O Si O O O Si O O O O Si O Si O O O O Si O O O O O O Si Si Si Si Si O O O O O Si O O O O O O O O O Si O O O Si Si O O O Si O Si O O Si Si O O Hf Hf O O Hf O Hf O O O O Hf Hf O Hf O Hf O O Hf O O O O O Hf O Hf O O O O Hf O O O O Hf O O Hf O O Hf Hf O O Hf O Hf Hf O Hf O O O Hf O O O Hf O O O O O O Hf Hf O O Pm O O Zr Zr Pm O O O O", "tags": "01010000111111011111110110011001001011101000011110000010000101001101001012122112212112211222111221112121111122121111221112221212122122122212122211111111111", "positions_angstrom": [[3.743, 9.258, 7.356], [4.899, 4.018, 10.922], [0.996, 9.025, 6.515], [3.256, 1.962, 10.819], [5.669, 6.847, 7.522], [3.729, 0.395, 7.57], [1.188, 6.043, 6.195], [9.689, 3.949, 5.964], [6.861, 9.149, 11.962], [1.024, 9.278, 13.429], [8.953, 2.387, 12.623], [8.716, 1.465, 9.366], [1.881, 6.878, 9.901], [1.871, 5.338, 10.38], [6.398, 7.084, 8.948], [8.547, 6.275, 13.813], [0.963, 1.386, 12.064], [9.148, 6.223, 12.327], [0.413, 4.746, 9.965], [8.485, 0.536, 10.657], [7.389, 4.15, 11.195], [2.553, 3.064, 13.174], [3.985, 4.706, 6.317], [2.215, 3.368, 16.441], [2.566, 1.681, 12.302], [5.349, 4.508, 5.391], [6.988, 3.467, 7.225], [9.149, 2.873, 10.005], [3.283, 0.552, 13.185], [10.188, 5.199, 8.63], [9.614, 4.097, 7.591], [9.432, 9.45, 12.175], [8.946, 6.193, 8.914], [3.477, 3.138, 6.555], [2.107, 5.32, 11.983], [4.702, 2.614, 8.637], [6.035, 4.047, 12.042], [6.95, 2.164, 14.101], [3.923, 3.174, 9.974], [4.295, 1.884, 7.252], [8.828, 3.481, 11.466], [2.595, 9.152, 6.207], [4.532, 5.652, 7.567], [8.241, 4.316, 5.259], [0.747, 9.041, 8.126], [2.849, 4.33, 9.57], [2.1, 4.574, 13.419], [6.167, 2.597, 12.736], [8.366, 8.631, 9.779], [8.18, 1.117, 6.22], [0.695, 7.567, 5.848], [9.844, 1.242, 8.23], [0.072, 10.287, 6.027], [0.232, 5.026, 5.378], [1.174, 9.128, 10.707], [2.716, 5.594, 5.792], [6.854, 4.629, 6.073], [5.634, 1.477, 6.44], [7.288, 1.22, 8.631], [5.808, 5.309, 13.058], [9.772, 1.103, 6.578], [8.141, 9.538, 11.115], [5.046, 8.304, 7.02], [3.22, 8.6, 8.749], [7.878, 6.69, 11.313], [7.859, 7.091, 9.684], [6.85, 6.189, 6.583], [1.718, 8.397, 9.352], [0.929, 5.877, 7.806], [10.278, 2.436, 5.78], [0.422, 8.686, 12.082], [7.044, 1.832, 7.135], [9.9, 1.482, 17.998], [3.55, 3.17, 20.346], [3.201, 10.211, 18.244], [2.302, 6.662, 21.932], [6.405, 4.917, 22.356], [0.666, 4.742, 14.276], [3.562, 6.787, 18.327], [1.155, 4.913, 22.358], [2.302, 3.165, 21.932], [4.381, 10.069, 16.532], [8.8, 3.164, 20.346], [7.965, 4.954, 16.944], [10.064, 3.45, 16.43], [10.214, 8.412, 20.828], [7.552, 3.165, 21.933], [7.256, 7.466, 17.864], [8.838, 3.298, 18.088], [1.158, 8.413, 22.352], [4.964, 8.417, 20.828], [6.079, 10.166, 20.542], [4.633, 4.99, 18.785], [9.089, 4.827, 15.255], [9.556, 9.297, 16.122], [1.157, 1.415, 22.355], [8.799, 6.668, 20.346], [2.239, 8.406, 18.353], [3.109, 5.206, 14.557], [1.601, 5.448, 16.036], [3.598, 4.918, 22.304], [8.936, 6.594, 18.191], [0.828, 6.661, 20.542], [10.19, 6.341, 16.426], [4.778, 8.524, 18.659], [2.232, 5.305, 17.943], [8.685, 0.493, 16.315], [4.636, 6.743, 16.635], [0.83, 3.165, 20.542], [3.548, 10.164, 20.344], [1.699, 10.293, 16.662], [10.215, 4.913, 20.829], [2.25, 1.609, 18.359], [4.711, 1.337, 18.671], [0.688, 8.499, 16.918], [10.527, 1.158, 15.102], [8.849, 1.418, 22.304], [2.301, 10.163, 21.929], [3.426, 3.416, 18.192], [10.116, 8.143, 18.602], [7.473, 2.096, 17.236], [10.215, 1.415, 20.828], [6.406, 1.415, 22.358], [7.55, 6.666, 21.931], [1.018, 1.831, 16.756], [3.599, 8.415, 22.303], [5.943, 8.394, 16.854], [3.598, 1.417, 22.297], [4.84, 3.25, 16.815], [8.846, 4.916, 22.301], [4.964, 4.916, 20.829], [9.874, 4.879, 18.791], [8.85, 8.416, 22.304], [8.798, 10.166, 20.347], [5.646, 1.319, 16.873], [6.078, 3.165, 20.544], [3.549, 6.665, 20.346], [6.407, 8.418, 22.355], [7.534, 3.605, 14.677], [0.826, 10.164, 20.542], [8.04, 0.928, 14.374], [4.966, 1.415, 20.826], [7.552, 10.165, 21.933], [6.078, 6.667, 20.541], [10.443, 7.147, 12.023], [5.393, 4.978, 15.446], [2.005, 7.412, 15.817], [4.341, 8.001, 13.019], [6.139, 7.501, 13.027], [-0.472, 0.807, 13.232], [3.154, 9.277, 14.423], [6.966, 10.164, 16.798], [6.346, 7.719, 14.956], [9.664, 4.735, 12.036], [5.697, 1.65, 14.946]]}, "notes_on_the_results": {"known_limit": "Where our DFT code holds a lanthanide's 4f shell in the core, it uses pslibrary's PAW files with an added f projector. That projector was set by agreement with VASP, so a repeat in VASP isn't wholly independent. "}, "run_times": ["melt and quench of 2 cells with the learned potential PET-MAD, 64 runs (155 atoms): 2,363 to 4,359 s each on 4 vCPUs (AMD EPYC, Intel Xeon).", "r²SCAN relaxation in our DFT code, 127 runs (155 atoms): 109 to 729 s each on 16 vCPUs (AMD EPYC, Intel Xeon).", "HSE06 single point in our DFT code, 4 runs (155 atoms): 402 to 594 s each on 16 vCPUs (AMD EPYC)."]}